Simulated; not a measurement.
{"material": "amorphous SiO₂/largely crystalline HfO₂ with an oxide layer of 50% Ge and 50% Y", "family": "dipole layers between amorphous silica and largely crystalline hafnia", "design": {"dopant": "Y", "codopant": "Ge", "share": 50}, "added_cations_1e14_per_cm2": {"Ge": 3.63, "Y": 3.63}, "method": "Learned potentials made this structure. NEP89 quenched the two films, and PET-MAD relaxed them, and then, with every mass set to 25 u, melted the middle of the stack at 5000 K, held it at 3200 K for 4.5 ps, cooled it to 1400 K in 9 ps and then to 100 K, and relaxed it. r²SCAN at 500 eV (PAW, Γ point, dipole correction) then relaxed it for up to 12 steps, towards 0.12 eV/Å. Atoms tagged 0 stayed where the potentials put them, and those tagged 2 moved as one body. The undoped stacks' and crystalline oxides' values were calculated beforehand in the DFT code, with the same PAW files. A threshold shift is the vacuum step of a blank, which is the same stack with a layer of HfO₂, less this stack's.", "check_against_measurements": "This method missed its check: for six elements, differences between mean shifts were 0.32 V off, where 0.25 was allowed and predicting no change gives 0.44. That supports a large change's direction, and not its size. The other quantities are unchecked. No measured shift was compared for Ge. Measured with Y alone, in other stacks: −0.14 V for 0.1 nm of its oxide, and −0.22 V for 0.7 nm (Zheng et al., IEEE Transactions on Electron Devices, 2022).", "limits": "There is no silicon channel, gate metal or fixed charge, and the layer was put at the interface by hand. The potentials have no explicit long-range electrostatics. PET-MAD's energies favour large dipoles more than r²SCAN's do, so it probably exaggerates differences between layers. The slab's free faces can set its gap. The melt's height is fixed by an assumed volume for each oxide, which the added thickness mostly repeats.", "note": "This is one small glass. Its step scatters from glass to glass by 0.6 to 1.2 V, depending on the layer, so only the mean of many is a prediction. A state's shares are as the DFT code divides it among the atoms, and another division would give other shares.", "zero_of_the_shifts": "The blank only adds HfO₂ to HfO₂, which should shift nothing, yet its vacuum step lies 0.26 ± 0.05 V from that of the stack with no layer, for an unknown cause. So the zero of these shifts is unsure by about that much, and those from the blank were mostly more negative than the measured ones. This layer's mean shift is negative from the blank and positive from the stack with no layer, so the calculation doesn't show which way it moves a threshold.", "threshold_shift_of_all_cells_V": {"mean": -0.162, "standard_error": 0.073, "cells": 127, "mean_from_the_stack_with_no_layer": 0.098}, "r2SCAN": {"vacuum_step_hafnia_less_silica_eV": -1.396, "slab_gap_eV": 3.836, "highest_filled_state_shares": {"O": 0.95, "Si": 0.0, "Hf": 0.05, "Ge": 0.0, "Y": 0.0}, "lowest_empty_state_shares": {"O": 0.61, "Si": 0.02, "Hf": 0.08, "Ge": 0.18, "Y": 0.1}, "threshold_shift_V": -0.279, "largest_force_left_eV_per_angstrom": 0.088, "dopants": {"Ge": {"effective_coordination_number": 3.94, "oxygen_bond_angstrom": 1.759, "share_of_its_oxygens_on_Si": 0.27, "share_of_its_oxygens_on_Hf": 0.6}, "Y": {"effective_coordination_number": 4.27, "oxygen_bond_angstrom": 2.202, "share_of_its_oxygens_on_Si": 0.25, "share_of_its_oxygens_on_Hf": 0.69}}, "Si_O_Si_bridges": 43, "oxygens_on_one_Si": 10, "O_O_bonds": 0}, "structure_from_the_learned_potentials": {"cell_angstrom": [10.5, 10.5, 29.0], "elements": "O O O Si O O O Si Si Si O O O O Si O O O O O O O O O O Si Si O O O Si Si O Si O O Si O O O Si Si Si O Si O O Si O O O O O O O O Si O Si O O Si Si O Si O Si Si O Si O O O Hf O O Hf O O Hf O O O Hf O O Hf Hf Hf O O Hf Hf O O O Hf Hf O O O O O O O Hf O Hf Hf Hf O O O O O O O Hf O O Hf O O Hf O Hf O O O Hf Hf O Hf O O O O O O O O Hf Hf O Ge Y O Y O O O O O O O O O Ge Y O O Ge O Y Ge O", "tags": "1001110110101101100000101001101011100010000010100111001000101100001101112212211111121222211122112122221221111212122211112211211111112121122221211111111111111111111111", "positions_angstrom": [[0.473, 2.312, 15.637], [8.244, 7.063, 5.022], [1.873, 1.411, 6.841], [1.266, 1.533, 11.463], [5.194, 3.912, 12.988], [2.363, 6.462, 10.034], [1.326, 9.439, 7.11], [7.305, 6.496, 10.543], [9.816, 2.665, 9.477], [7.905, 9.722, 8.318], [6.859, 2.045, 12.347], [9.821, 8.393, 6.3], [8.766, 6.724, 11.116], [1.423, 2.125, 12.974], [4.308, 3.884, 6.231], [4.669, 9.872, 10.207], [5.339, 3.009, 10.386], [9.495, 9.501, 8.647], [7.973, 9.884, 5.107], [5.726, 4.216, 5.507], [7.394, 2.097, 5.374], [3.8, 10.243, 7.336], [0.522, 10.286, 14.196], [7.485, 3.846, 7.424], [7.34, 5.954, 9.021], [7.238, 3.66, 5.811], [0.405, 1.994, 6.591], [0.347, 0.145, 11.571], [4.403, 1.528, 12.578], [1.698, 5.361, 7.577], [5.398, 5.432, 12.457], [2.68, 9.256, 7.958], [3.08, 4.06, 10.242], [3.142, 10.081, 10.698], [8.673, 1.893, 10.378], [7.784, 0.582, 7.437], [1.443, 4.853, 6.047], [3.001, 4.612, 5.536], [2.645, 1.119, 10.806], [8.394, 4.509, 5.032], [8.338, 4.94, 8.282], [3.43, 1.327, 7.231], [1.965, 6.646, 8.516], [0.536, 7.417, 8.574], [6.073, 9.324, 10.801], [4.382, 4.26, 7.834], [9.333, 4.211, 9.342], [0.031, 8.687, 7.703], [7.431, 8.528, 7.279], [3.003, 9.49, 12.201], [2.248, 9.507, 9.501], [6.254, 7.725, 10.693], [0.649, 3.451, 5.954], [0.347, 5.81, 5.244], [7.176, 9.9, 9.749], [4.195, 2.248, 6.144], [9.213, 5.822, 5.559], [9.158, 5.789, 7.186], [5.378, 2.635, 11.976], [9.852, 1.128, 5.71], [6.054, 6.313, 13.651], [10.032, 10.221, 12.893], [8.248, 0.815, 5.883], [3.086, 7.684, 7.898], [8.273, 8.459, 5.864], [10.147, 2.132, 7.986], [2.671, 5.365, 11.156], [4.173, 3.368, 9.257], [3.798, 1.894, 8.703], [8.421, 2.202, 11.957], [0.598, 2.606, 10.462], [6.564, 5.297, 11.366], [9.221, 1.048, 21.702], [5.297, 9.885, 22.403], [5.652, 5.607, 19.883], [4.023, 2.742, 23.6], [5.496, 6.206, 22.09], [4.128, 8.368, 14.413], [9.521, 7.913, 21.193], [2.208, 4.276, 19.795], [1.74, 2.377, 20.243], [0.628, 4.142, 18.568], [3.133, 1.477, 17.535], [2.917, 7.768, 23.347], [6.385, 7.701, 18.291], [1.129, 4.418, 21.907], [5.39, 2.672, 22.06], [7.85, 1.006, 23.238], [0.459, 6.414, 21.89], [9.339, 4.661, 16.635], [3.927, 9.268, 16.84], [7.24, 4.204, 19.628], [2.676, 4.421, 23.21], [3.478, 9.723, 23.795], [8.93, 3.826, 21.351], [7.229, 7.005, 21.094], [0.058, 2.616, 22.167], [1.85, 0.845, 18.948], [6.096, 8.154, 22.892], [6.945, 5.993, 23.587], [3.883, 4.325, 21.564], [6.411, 4.391, 21.683], [3.648, 7.319, 18.717], [8.811, 9.526, 23.2], [1.222, 8.363, 22.437], [6.843, 0.911, 19.475], [8.283, 9.842, 19.103], [4.361, 10.267, 13.437], [9.405, 2.539, 16.985], [8.072, 7.627, 22.762], [1.321, 9.627, 17.401], [9.219, 2.675, 23.72], [3.49, 4.495, 18.39], [1.546, 2.751, 23.772], [1.647, 6.177, 23.651], [1.201, 0.759, 22.232], [1.459, 6.977, 17.132], [4.835, 8.97, 18.768], [6.048, 9.744, 12.394], [6.56, 4.56, 17.699], [10.308, 9.856, 21.638], [3.95, 7.795, 21.688], [9.894, 7.841, 18.44], [4.942, 5.794, 18.096], [6.234, 0.062, 23.978], [10.341, 5.794, 17.911], [5.887, 9.611, 20.327], [5.879, 2.624, 19.969], [8.836, 6.308, 14.358], [1.747, 8.113, 18.888], [8.045, 7.713, 19.428], [3.02, 9.712, 19.433], [7.983, 4.319, 23.085], [5.309, 0.638, 15.222], [6.514, 0.944, 21.673], [1.258, 6.342, 19.969], [8.102, 2.439, 18.671], [6.744, 2.758, 23.568], [9.375, 6.051, 23.098], [3.9, 0.946, 21.724], [4.102, 6.034, 23.609], [9.761, 9.845, 17.665], [2.776, 1.142, 23.371], [0.027, 1.228, 18.135], [8.745, 8.019, 14.612], [7.371, 4.893, 15.68], [8.71, 0.564, 16.435], [9.843, 5.494, 12.424], [7.83, 2.82, 15.534], [5.605, 0.359, 17.972], [5.456, 6.339, 16.109], [8.642, 5.745, 19.113], [0.541, 9.769, 19.785], [8.915, 0.936, 12.995], [9.276, 8.804, 13.075], [7.05, 8.564, 14.956], [9.028, 3.557, 12.484], [5.568, 7.518, 14.85], [7.408, 0.908, 14.785], [1.428, 5.227, 12.132], [2.824, 0.425, 14.97], [4.26, 0.497, 16.653], [3.98, 5.958, 11.946], [1.973, 8.647, 15.662], [1.359, 1.354, 14.553], [9.805, 8.553, 15.874]]}, "structure_after_r2SCAN": {"cell_angstrom": [10.5, 10.5, 29.0], "elements": "O O O Si O O O Si Si Si O O O O Si O O O O O O O O O O Si Si O O O Si Si O Si O O Si O O O Si Si Si O Si O O Si O O O O O O O O Si O Si O O Si Si O Si O Si Si O Si O O O Hf O O Hf O O Hf O O O Hf O O Hf Hf Hf O O Hf Hf O O O Hf Hf O O O O O O O Hf O Hf Hf Hf O O O O O O O Hf O O Hf O O Hf O Hf O O O Hf Hf O Hf O O O O O O O O Hf Hf O Ge Y O Y O O O O O O O O O Ge Y O O Ge O Y Ge O", "tags": "1001110110101101100000101001101011100010000010100111001000101100001101112212211111121222211122112122221221111212122211112211211111112121122221211111111111111111111111", "positions_angstrom": [[0.792, 2.283, 15.59], [8.244, 7.063, 5.022], [1.873, 1.411, 6.841], [1.323, 1.541, 11.414], [5.256, 3.879, 12.95], [2.391, 6.436, 10.023], [1.326, 9.439, 7.11], [7.252, 6.49, 10.484], [9.831, 2.664, 9.474], [7.905, 9.722, 8.318], [6.886, 1.984, 12.3], [9.821, 8.393, 6.3], [8.699, 6.717, 11.086], [1.525, 2.108, 12.919], [4.308, 3.884, 6.231], [4.711, 9.904, 10.192], [5.385, 2.967, 10.348], [9.495, 9.501, 8.647], [7.973, 9.884, 5.107], [5.726, 4.216, 5.507], [7.394, 2.097, 5.374], [3.8, 10.243, 7.336], [0.568, 10.305, 14.146], [7.485, 3.846, 7.424], [7.33, 5.975, 8.958], [7.238, 3.66, 5.811], [0.405, 1.994, 6.591], [0.416, 0.148, 11.501], [4.437, 1.494, 12.528], [1.698, 5.361, 7.577], [5.431, 5.4, 12.416], [2.68, 9.256, 7.958], [3.137, 4.046, 10.259], [3.186, 10.083, 10.688], [8.714, 1.855, 10.355], [7.784, 0.582, 7.437], [1.443, 4.853, 6.047], [3.001, 4.612, 5.536], [2.693, 1.121, 10.751], [8.394, 4.509, 5.032], [8.338, 4.94, 8.282], [3.43, 1.327, 7.231], [1.965, 6.646, 8.516], [0.536, 7.417, 8.574], [6.098, 9.306, 10.773], [4.382, 4.26, 7.834], [9.322, 4.212, 9.36], [0.031, 8.687, 7.703], [7.431, 8.528, 7.279], [3.084, 9.491, 12.192], [2.277, 9.488, 9.509], [6.194, 7.708, 10.613], [0.649, 3.451, 5.954], [0.347, 5.81, 5.244], [7.208, 9.892, 9.749], [4.195, 2.248, 6.144], [9.213, 5.822, 5.559], [9.158, 5.789, 7.186], [5.422, 2.599, 11.942], [9.852, 1.128, 5.71], [6.202, 6.303, 13.515], [10.131, 10.191, 12.826], [8.248, 0.815, 5.883], [3.086, 7.684, 7.898], [8.273, 8.459, 5.864], [10.147, 2.132, 7.986], [2.703, 5.349, 11.157], [4.207, 3.356, 9.254], [3.798, 1.894, 8.703], [8.44, 2.134, 11.936], [0.63, 2.63, 10.442], [6.499, 5.257, 11.231], [9.656, 0.944, 21.626], [5.733, 9.78, 22.326], [6.048, 5.516, 19.819], [4.459, 2.638, 23.524], [5.932, 6.101, 22.014], [4.378, 8.303, 14.361], [9.953, 7.807, 21.118], [2.574, 4.188, 19.707], [2.097, 2.286, 20.154], [1.021, 4.072, 18.445], [3.504, 1.396, 17.464], [3.352, 7.663, 23.27], [6.791, 7.598, 18.24], [1.564, 4.314, 21.831], [5.826, 2.568, 21.984], [8.286, 0.901, 23.162], [0.894, 6.31, 21.814], [9.67, 4.562, 16.53], [4.342, 9.19, 16.77], [7.639, 4.104, 19.551], [3.112, 4.317, 23.133], [3.913, 9.618, 23.719], [9.374, 3.732, 21.278], [7.666, 6.891, 21.017], [0.494, 2.512, 22.09], [2.219, 0.74, 18.87], [6.531, 8.049, 22.815], [7.381, 5.888, 23.511], [4.318, 4.221, 21.488], [6.846, 4.286, 21.607], [4.041, 7.226, 18.597], [9.246, 9.422, 23.124], [1.658, 8.258, 22.361], [7.274, 0.806, 19.428], [8.697, 9.729, 19.056], [4.492, 10.246, 13.397], [9.755, 2.439, 16.918], [8.507, 7.522, 22.685], [1.702, 9.511, 17.319], [9.655, 2.571, 23.643], [3.881, 4.391, 18.329], [1.981, 2.647, 23.696], [2.082, 6.072, 23.575], [1.636, 0.655, 22.155], [1.849, 6.865, 17.021], [5.233, 8.858, 18.7], [6.156, 9.699, 12.354], [6.934, 4.449, 17.63], [10.743, 9.751, 21.562], [4.386, 7.691, 21.612], [10.33, 7.736, 18.377], [5.332, 5.685, 18.036], [6.67, -0.042, 23.901], [10.715, 5.696, 17.761], [6.284, 9.528, 20.248], [6.296, 2.511, 19.896], [8.995, 6.236, 14.263], [2.137, 8.008, 18.797], [8.467, 7.594, 19.358], [3.416, 9.612, 19.339], [8.418, 4.214, 23.009], [5.521, 0.65, 15.137], [6.949, 0.84, 21.597], [1.71, 6.239, 19.912], [8.512, 2.349, 18.644], [7.18, 2.653, 23.492], [9.811, 5.947, 23.021], [4.336, 0.842, 21.648], [4.537, 5.929, 23.533], [10.146, 9.739, 17.599], [3.211, 1.037, 23.294], [0.412, 1.123, 18.047], [8.983, 7.948, 14.552], [7.692, 4.757, 15.599], [9.039, 0.46, 16.428], [9.847, 5.424, 12.277], [8.128, 2.682, 15.519], [6.044, 0.266, 17.886], [5.811, 6.267, 16.037], [9.04, 5.639, 19.004], [0.945, 9.68, 19.708], [8.952, 0.852, 12.925], [9.44, 8.742, 13.009], [7.299, 8.534, 14.898], [9.032, 3.492, 12.486], [5.835, 7.463, 14.783], [7.662, 0.755, 14.843], [1.442, 5.19, 12.102], [2.968, 0.278, 14.853], [4.671, 0.42, 16.66], [3.978, 5.933, 12.004], [2.366, 8.516, 15.586], [1.553, 1.266, 14.463], [10.063, 8.399, 15.825]]}, "run_times": ["melt and quench of 2 cells with the learned potential PET-MAD, 64 runs (166 atoms): 2,985 to 5,822 s each on 4 vCPUs (AMD EPYC, Intel Xeon).", "r²SCAN relaxation, 128 runs (166 atoms): 103 to 894 s each on 16 vCPUs (AMD EPYC, Intel Xeon).", "HSE06 single point, 4 runs (166 atoms): 470 to 863 s each on 16 vCPUs (AMD EPYC, Intel Xeon)."]}